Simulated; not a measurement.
{"formula": "(C4H4N2)(C6H2O4Cl2)", "space_group": "P-1", "property": "orbital make-up of the electronic states", "method": {"name": "r²SCAN+rVV10, with Löwdin's projections of the states", "program": "our DFT code", "known_error": "In our tests on 61 crystals, our DFT code and VASP agreed within 0.05 eV on a centre and 1 point on a share nine times in ten, but another choice of orbitals often changes a share by 10 to 60% of itself, and typically moves a centre by 0.1 eV, or by 0.3 for an early metal's d and 0.7 for a metal's p."}, "notes": ["Our DFT code projects the states on free atoms' orbitals, made orthogonal by Löwdin's method, and our own script averages over energy, so counts and shares are approximate.", "A shell's centre is the mean energy of the middle 80% of its filled states, over all its element's atoms, and its marks are the means around their 10% and 90% points. Its count includes its share of the bonds, so a formally empty shell has one too.", "Energies are from the valence-band top, and states are counted down to −12 eV. A shell may have gaps between its marks, so its centre is a mean and needn't be a level. Weight in a distant band can pull a mark far out, and the centre too.", "The shares of the highest filled and the lowest empty state are means over any states that are degenerate with them. Those within 0.3 eV can differ, since a flatter band nearby can outweigh that state.", "The rest of the states lies in shells that aren't named, such as most elements' outer s, or in no orbital, as between the atoms."], "caution": "Some of these results are doubtful; see the notes after them.", "structure": {"cell": {"a": 4.673, "b": 5.829, "c": 10.427, "alpha": 82.28, "beta": 80.93, "gamma": 75.96}, "sites": [["C", "2i", 0.0114, 0.0587, 0.361], ["C", "2i", 0.1374, 0.1226, 0.5753], ["C", "2i", 0.1567, 0.1804, 0.4436], ["C", "2i", 0.3408, 0.6715, 0.0724], ["C", "2i", 0.4371, 0.7205, 0.9408], ["H", "2i", 0.2106, 0.8107, 0.1309], ["H", "2i", 0.3053, 0.3662, 0.2847], ["H", "2i", 0.3849, 0.8988, 0.8918], ["O", "2i", 0.0292, 0.1213, 0.2435], ["O", "2i", 0.3014, 0.337, 0.3845], ["N", "2i", 0.4046, 0.4507, 0.1311], ["Cl", "2i", 0.2996, 0.2622, 0.6701]], "relaxed_in": "r²SCAN+rVV10", "starting_structure": "a measured one from the Crystallography Open Database"}, "values": {"filled_shells": {"C 2p": {"electrons_per_atom": 2.3, "centre_eV": -5.71, "lower_mark_eV": -9.5, "upper_mark_eV": -1.3}, "H 1s": {"electrons_per_atom": 0.6, "centre_eV": -6.71, "lower_mark_eV": -10.1, "upper_mark_eV": -3.5}, "O 2p": {"electrons_per_atom": 4.6, "centre_eV": -4.37, "lower_mark_eV": -8.8, "upper_mark_eV": -1.1}, "N 2p": {"electrons_per_atom": 3.3, "centre_eV": -4.58, "lower_mark_eV": -9.3, "upper_mark_eV": -1.5}, "Cl 3p": {"electrons_per_atom": 5.0, "centre_eV": -3.42, "lower_mark_eV": -6.5, "upper_mark_eV": -1.5}}, "shares_within_0.3_eV_of_the_valence_band_top_percent": {"C 2p": 53, "Cl 3p": 23, "O 2p": 23, "the rest": 2}, "shares_within_0.3_eV_of_the_conduction_band_bottom_percent": {"C 2p": 53, "O 2p": 43, "Cl 3p": 1, "the rest": 3}, "shares_of_the_highest_filled_state_percent": {"C 2p": 55, "O 2p": 22, "Cl 3p": 21, "the rest": 2}, "shares_of_the_lowest_empty_state_percent": {"C 2p": 54, "O 2p": 43, "the rest": 2}}, "ground_state": {"method": "r²SCAN+rVV10", "program": "our DFT code", "energy_above_hull_meV_per_atom": 336, "magnetic_order": "none"}, "notes_on_the_results": {"notes": ["What a shell has below the lowest energy that is counted, as in the 2s bands of N, O and F, is left out, so its count can be short. That limit may run through a band here, so the marks and centres of H 1s may depend on it.", "The remaining notes are on the crystal's structure and ground state.", "Its volume ends 5% smaller than in the measured structure from which it began. The calculation leaves out thermal and zero-point expansion.", "In our tests on crystals of molecules, so narrow a gap in r²SCAN+rVV10 was typically 25 to 40% narrower than HSE06's, which may itself be too narrow."]}, "run_times": {"this_property": ["Our DFT code, r²SCAN+rVV10 single point with density of states (24 atoms, 90 k-points, 780-point k-mesh for the density of states): 87 s on 16 vCPUs (Intel Xeon)."]}}